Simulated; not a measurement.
{"formula": "KZn2NpCl8", "space_group": "R-3", "property": "electric field gradients and quadrupole couplings", "method": {"name": "r²SCAN+U (U = 1 eV on Np)", "program": "dft", "known_error": "In our tests on 74 crystals, none a known magnet or with a U, 83 quadrupole couplings lay typically 10% from the measured ones, but small ones can be far off, and in four salts with nearly degenerate d orbitals Fe's Mössbauer splittings were mostly 1.6 to 3 times too large."}, "notes": ["The gradients are for atoms at rest. Vzz is the tensor's principal value of largest size. A coupling is the size of eQVzz/h, for the isotope's tabulated quadrupole moment Q (Stone, IAEA, INDC(NDS)-0833, 2021). A site's number counts its element's sites in the structure's order.", "Spin–orbit coupling is left out, which can move the gradients at and beside Np. In our tests it moved some heavy elements' by next to nothing, and Bi's in Bi₂Se₃ by over half.", "The gradients are those of the magnetic state, whose order, uneven filling of the orbitals or slight distortion can give a site a gradient or an asymmetry that the structure's symmetry forbids. Where it makes a site's atoms differ, the largest is given. An NQR line leaves out the hyperfine field of that order, which would split it.", "The remaining notes are on the crystal's structure and ground state.", "The ground state's moments on neptunium are the spins alone, without the orbital moments that spin–orbit coupling brings. The real moments on neptunium, and their order, may be quite different, or they may vanish.", "r²SCAN+U can choose the wrong magnetic order, or give one to a crystal that really has none."], "caution": "The crystal's structure or ground state is in some doubt; see the notes after the results.", "values": {"sites": {"K": {"Vzz_1e21_V_per_m2": 0.65, "asymmetry": 0.0, "isotope": "39K", "quadrupole_coupling_size_MHz": 0.943, "highest_NQR_line_MHz": 0.471}, "Zn": {"Vzz_1e21_V_per_m2": -4.92, "asymmetry": 0.0, "isotope": "67Zn", "quadrupole_coupling_size_MHz": 14.5, "highest_NQR_line_MHz": 4.35}, "Np": {"Vzz_1e21_V_per_m2": null}, "Cl1": {"Vzz_1e21_V_per_m2": 13.1, "asymmetry": 0.0, "Vzz_axis": "along c (towards a neighbouring Zn)", "isotope": "35Cl", "quadrupole_coupling_size_MHz": 25.8, "highest_NQR_line_MHz": 12.9}, "Cl2": {"Vzz_1e21_V_per_m2": 9.66, "asymmetry": 0.49, "Vzz_axis": "at 13° to its shortest bond (to Zn)", "isotope": "35Cl", "quadrupole_coupling_size_MHz": 19.1, "highest_NQR_line_MHz": 9.92}}}, "structure": {"cell": {"a": 6.408, "c": 28.347}, "sites": [["K", "3a", 0, 0, 0], ["Zn", "6c", 0, 0, 0.2557], ["Np", "3b", 0, 0, 0.5], ["Cl", "6c", 0, 0, 0.3326], ["Cl", "18f", 0.0087, 0.3262, 0.8919]], "relaxed_in": "r²SCAN+U (U = 1 eV on Np)", "starting_structure": "a calculated one from the Alexandria database"}, "ground_state": {"method": "r²SCAN+U", "program": "dft", "energy_above_hull_meV_per_atom": 60, "magnetic_order": "ferromagnetic", "kind_of_order_is_decided_in_this_method": false}, "notes_on_the_results": {"notes": ["In 10²¹ V/m², Vzz comes out as −13.9 (asymmetry 0.00) at Np. That isn't given as a value, since the f shell may be partly filled, and this calculation can't be relied on for which of its orbitals are filled.", "By Löwdin's projections, Cl1's p orbital along the axis of Vzz holds 1.77 electrons, and the two across it 1.96 each on average; Cl2's p orbital along the axis of Vzz holds 1.77 electrons, and the two across it 1.89 each on average. These counts move charge from anions to cations, so they compare only between sites with like neighbours, and to about 0.03 electron. In our tests an imbalance of under 0.2 electron followed the gradient poorly.", "The remaining notes are on the crystal's structure and ground state.", "The magnetic order is undecided, since the lowest states are too close to rank with confidence.", "The electrons with a U may settle in several states, and this is the lowest that a search found in this cell."]}, "run_times": {"this_property": ["r²SCAN+U single point with electric field gradients (12 atoms, 196 k-points, spin-polarised): 17 s on 16 vCPUs (Intel Xeon).", "r²SCAN+U single point (12 atoms, 196 k-points, spin-polarised): 15 s on 16 vCPUs (AMD EPYC).", "Together these used 8.5 vCPU-minutes."]}}